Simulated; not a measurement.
{"fragment": "RuO", "formula": "RuO", "face": "Ru(10-15)", "about": "Part of a network of reactions for the thermal atomic layer deposition of Ru on itself. The slab was cut from the crystal at rev-vdW-DF2's lattice (a = 2.711, c = 4.276 Å), and is 7.2 Å thick, with its lowest 50% of atoms held. It has narrow (0001) terraces, between steps of both close-packed sorts. In rev-vdW-DF2's tests of this slab with Cl, CO and an adatom, a finer k-mesh than the energies' moved an energy of adsorption by up to 0.01 eV (0.6%), a wider cell (where the site was the same) by 0.01 eV (0.6%), and more held layers by 0.13 eV (7.0%), where the percentages are of those energies' mean size.", "method": "Plane-wave PAW DFT. rev-vdW-DF2 made the structures and vibrations, from starts that learned potentials proposed, and r²SCAN+rVV10, optB88-vdW and RPBE are single points on those structures. optB88-vdW is close kin to rev-vdW-DF2, so their agreement shows little, and RPBE has no dispersion, so it binds large fragments too weakly. A star marks what is adsorbed. Each fragment is alone in its cell on a clean face, where a film that grows is crowded and rough. Energies are electronic, with no zero-point energy unless they say so. The slab is Ru80, with its lowest 40 atoms held, in a cell of 1.35 nm² by 22.5 Å, with a dipole correction. Its k-mesh is 2×2 shifted for structures and 3×3 for energies, which are extrapolated from a Gaussian smearing of 0.2 eV. Each energy had a search for lower electronic states. rev-vdW-DF2's also tested for a magnet, and the other methods have spin only where it found one. Free molecules and solids were relaxed in rev-vdW-DF2 too, in cells and meshes of their own, and each method has one cutoff for them and the slab. Atoms count as bonded within 1.22 times the sum of their covalent radii plus 0.1 Å, and hollows of different stacking aren't told apart. Wavenumbers are with the slab held still, so by the reduced mass the stretch of a bond to one of its atoms is too low, by up to about half where that atom is much the lighter.", "search": "The learned potential PET-MAD relaxed 40 starts, which were made by docking it at random sites. It then tried 16 changes to the lowest. Another learned potential relaxed 48 more starts. DFT relaxed 5 of the proposed structures.", "known_errors": ["Against 9 binding energies of H, O and small molecules on Ru, Rh and Ir, derived from measurements, the mean absolute error was 0.33 eV (29% of the mean size) in rev-vdW-DF2, 0.49 (43%) in r²SCAN+rVV10, 0.33 (29%) in optB88-vdW and 0.29 (25%) in RPBE. In rev-vdW-DF2, all of them were too strong. RPBE's error is mostly that of NH₃ and two alkanes, which it binds too weakly or not at all. In rev-vdW-DF2, 7 differences between them of over 0.2 eV (0.61 on average) were 25% off, and 100% had the right sign. So rev-vdW-DF2 missed our pass mark (0.2 eV and 25%, with differences under 50% off and 85% right in sign). Trends between faces are barely tested. No measured case had a halogen, a precursor or a large ligand, or was on Mo or a compound.", "In all 26 whole reactions that were checked against tabulated enthalpies (of metal halides, carbonyls and RuO₄), all four methods put the way from the gaseous precursor to the film too far uphill, by a mean 1.6 to 1.9 eV a molecule (47% to 57% of the mean size). Their spread doesn't show this error, and how it's shared among the steps is unknown.", "A random 75 early fragments were searched again, about three times as hard and from another seed. In rev-vdW-DF2 that found a state over 0.1 eV lower (3% of a mean formation energy) in 6 of them, by at most 0.8 eV. The larger ones among them had had about 50 to 65 starts on PET-MAD, where later ones have 112."], "first_starts_that_became_something_else_on_PET-MAD": {"Ru* + O*": 3}, "formation_energy_eV": {"reaction": "Ru(solid) + H2O(g) → RuO* + H2(g)", "rev-vdW-DF2": -0.33, "r²SCAN+rVV10": -0.39, "optB88-vdW": -0.4, "RPBE": -0.05, "range": "0.35 eV, 120% of their mean size (0.07 eV without RPBE)", "signs": "agree"}, "in_rev-vdW-DF2": {"bonded": "Ru to 5 Ru; O to 2 Ru", "bonds_to_the_slab_Å": {"Ru1–Ru(s)": [2.48, 2.48, 2.54, 2.54, 2.64], "O2–Ru(s)": [2.06, 2.06]}, "own_bonds_Å": {"Ru1–O2": 2.0}, "bader_charge_e": -0.6, "bader_charges_e": {"Ru1": 0.26, "O2": -0.86}, "work_function_eV": {"clean": 4.87, "with_it": 5.05}, "d_band_centre_of_the_bonded_atoms_when_clean_eV": -1.45, "largest_move_of_a_slab_atom_Å": 0.12, "wavenumbers_cm-1": "152 153 215 270 311 565", "poses_and_their_eV_above_it_on_the_structures_mesh": [["Ru to 5 Ru; O to 2 Ru", 0.0], ["Ru to 5 Ru; O to 2 Ru", 0.22], ["Ru to 5 Ru; O to 1 Ru", 0.29], ["Ru to 5 Ru", 0.47], ["Ru to 5 Ru; O to 1 Ru", 0.51]], "structure_Å": "Ru1 0.00 0.00 0.52; O2 1.75 0.19 1.48; Ru(s) -0.24 1.41 -1.50; Ru(s) 0.06 -1.43 -1.50; Ru(s) -2.35 -0.25 -0.66; Ru(s) 1.95 1.52 -0.08; Ru(s) 2.23 -1.07 -0.08"}, "run_times": ["a search for a fragment's poses with the learned potential PET-MAD (82 atoms): 142 s on 16 vCPUs (AMD EPYC).", "relaxations with a learned potential, and not DFT (82 atoms): 7 s on one shared H100.", "rev-vdW-DF2 relaxation of a slab, 6 runs (80 to 82 atoms): 45 to 342 s each on 16 vCPUs (AMD EPYC, Intel Xeon).", "rev-vdW-DF2 single point on a slab, with a search for lower electronic states, 3 runs (80 to 82 atoms): 29 to 1,001 s each on 16 vCPUs (AMD EPYC, Intel Xeon).", "r²SCAN+rVV10 single point on a slab, with a search for lower electronic states, 2 runs (80 to 82 atoms): 156 to 218 s each on 16 vCPUs (AMD EPYC).", "optB88-vdW single point on a slab, with a search for lower electronic states, 2 runs (80 to 82 atoms): 54 to 193 s each on 16 vCPUs (AMD EPYC, Intel Xeon).", "RPBE single point on a slab, with a search for lower electronic states, 2 runs (80 to 82 atoms): 37 to 45 s each on 16 vCPUs (AMD EPYC).", "rev-vdW-DF2 force constants of an adsorbate by finite differences in the DFT code (82 atoms): 386 s on 16 vCPUs (Intel Xeon)."]}